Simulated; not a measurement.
{"formula": "SrLaAuTeSe2", "space_group": "Cmcm", "property": "spin–orbit splittings at the band edges", "method": {"name": "r²SCAN with spin–orbit coupling", "program": "dft", "known_error": "In our tests on 11 semiconductors with no atom heavier than tellurium, r²SCAN's split-off energies were typically 5% under the measured ones (in Carrier and Wei, arXiv:cond-mat/0403409), while its gaps are usually too narrow, and its spin splittings have had only one test against measurement (Sakano et al., arXiv:1205.3005)."}, "notes": ["The bands, and so the gap, were made self-consistent with spin–orbit coupling, with no atom moved.", "The crystal has an inversion, which with time reversal keeps every level twofold, so no band's spins are split.", "Coordinates of k are in the reciprocal axes of the conventional cell.", "The remaining notes are on the crystal's structure and ground state.", "The gap in r²SCAN+rVV10 is typically 20 to 30% too narrow, by our tests."], "values": {"r²SCAN_gap_without_the_coupling_eV": 1.42, "r²SCAN_gap_with_the_coupling_eV": 1.37, "valence_top_at": "zone-boundary point k = (0, 1, 0)", "conduction_bottom_at": "near k = (0, 0.67, 0)", "valence_spin_splitting_meV": 0, "valence_spin_splitting_coefficient_α_eV_Å": 0, "conduction_spin_splitting_meV": 0, "conduction_spin_splitting_coefficient_α_eV_Å": 0}, "structure": {"cell": {"a": 4.269, "b": 14.288, "c": 11.54}, "sites": [["Sr", "4c", 0, 0.2205, 0.25], ["La", "4a", 0, 0, 0], ["Au", "4c", 0, 0.5254, 0.25], ["Te", "4c", 0, 0.8995, 0.25], ["Se", "8f", 0, 0.361, 0.5709]], "relaxed_in": "r²SCAN+rVV10", "starting_structure": "a calculated one from the Open Quantum Materials Database"}, "ground_state": {"method": "r²SCAN+rVV10", "program": "dft", "energy_above_hull_meV_per_atom": 104, "magnetic_order": "none"}, "notes_on_the_results": {"notes": ["Without the coupling, neither edge is a threefold level that lies clear of the other bands, so no split-off energy is given."]}, "run_times": {"this_property": ["r²SCAN single point, 2 runs (12 atoms): 10 s (24 k-points) and 25 s (108 k-points) on 4 vCPUs (AMD EPYC).", "r²SCAN single point with band energies (12 atoms, 24 k-points, bands at 57 k-points): 11 s on 16 vCPUs (AMD EPYC).", "r²SCAN single point with band energies (12 atoms, 24 k-points, bands at 13 k-points): 17 s on 4 vCPUs (AMD EPYC).", "r²SCAN+SOC single point with band energies (12 atoms, 24 k-points, with a search for the band edges over many further k-points): 20 s on 16 vCPUs (AMD EPYC).", "Together these used 12 vCPU-minutes."]}}